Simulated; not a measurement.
{"step": "ScCp2Cl* → ScCp2* + Cl*", "covered_by": "CH3CH(CH2)CH3*, 7 in the cell, or 3.4 a nm²", "abbreviations": {"CH3CH(CH2)CH3": "isobutyl, C4H9", "Cp": "cyclopentadienyl, C5H5"}, "face": "Al₃Sc(111)", "about": "Part of a network of reactions for the thermal atomic layer deposition of Al3Sc on itself. The slab was cut from the crystal at rev-vdW-DF2's lattice (a = 4.094 Å), and is 7.3 Å thick, with its lowest 50% of atoms held and Al and Sc outermost. In rev-vdW-DF2 it had the lowest surface energy of 9 endings of 5 low-index faces that aren't polar, each in its smallest cell, at chemical potentials midway between those of the film's equilibria with its two neighbouring solids. In rev-vdW-DF2's tests of this slab with Cl, CO and an adatom, a finer k-mesh than the energies' moved an energy of adsorption by up to 0.03 eV (2.3%), a wider cell (where the site was the same) by 0.04 eV (2.8%), and more held layers by 0.11 eV (7.6%), where the percentages are of those energies' mean size.", "method": "Plane-wave PAW DFT in our DFT code. rev-vdW-DF2 made the structures and vibrations, from starts that learned potentials proposed, and r²SCAN+rVV10, optB88-vdW and RPBE are single points on those structures. optB88-vdW is close kin to rev-vdW-DF2, so their agreement shows little. RPBE has no dispersion, so it binds large fragments too weakly, to the slab and to each other. A star marks what is adsorbed. Energies are electronic, with no zero-point energy unless they say so. PET-MAD ran with D3 dispersion. The slab is Al84Sc28, with its lowest 56 atoms held, in a cell of 2.03 nm² by 30 Å, with a dipole correction. Its k-mesh is 2×2 shifted for structures and 2×2 shifted for energies, which are extrapolated from a Gaussian smearing of 0.2 eV. Each energy had a search for lower electronic states. rev-vdW-DF2's also tested for a magnet, and the other methods have spin only where it found one. In a bond or a structure the slab's atoms are marked (s) and the layer's (l), and z is from the slab's highest atom under the layer alone. Atoms count as bonded within 1.22 times the sum of their covalent radii plus 0.1 Å, and hollows of different stacking aren't told apart. Wavenumbers are with the slab held still, so by the reduced mass the stretch of a bond to one of its atoms is too low, by up to about half where that atom is much the lighter. The layer is held still too, so the stretch of a heavy atom's bond to one of its light atoms can be several times too low. The layer's copies are spectators, and whatever the equation names is added to them. Every structure has that same count, which stay whole on the slab but are arranged anew, and its energy is taken against the layer alone, as its own search arranged it, which needn't be the lowest way. What is added can squeeze the spectators into the rest of a small cell, which can cost more than on a wide face at this coverage. Only a metal atom that is added, bare or in a complex, may bond to spectators, and not if one of its ligands is their like. Any other bond to one counts as another species, and so as another step. Whether such a layer would form, or last at a process's temperature, isn't tested here. Each reactant and product is at its lowest found, in a cell of its own with the whole layer. But ScCp2Cl* was sought by landing the free molecule, so a lower form may lie behind a barrier. A path may pass through such a form, and the values still count from the given one.", "the_layer_alone_in_rev-vdW-DF2": {"copies_by_their_bonds": {"C to 1 Al and 1 Sc; H to 1 Sc": 7}}, "search": "The learned potential PET-MAD began 18 scans and 40 guesses with the bonds half made, tried tops in 64 further arrangements of the spectators, and refined the lowest. DFT tried 2 of its lowest paths, and a lower one may exist. Moves between sites, of the spectators too, are taken to be faster than the step.", "known_errors": ["Against 15 barriers of small molecules on Ru, Rh, Ir and NiAl, derived from measurements (three are those of functionals that match molecular beams, one of them RPBE), the mean absolute error was 0.41 eV (46% of the mean size) in rev-vdW-DF2, 0.50 (55%) in r²SCAN+rVV10, 0.35 (39%) in optB88-vdW and 0.16 (18%) in RPBE. On average rev-vdW-DF2 put the 7 from the gas 0.56 eV (77%) too low, the 5 splittings on the surface 0.29 eV (31%) too low and the 3 recombinations 0.28 eV (22%) too high. In rev-vdW-DF2, 29 differences between them of over 0.2 eV (0.87 on average) were 58% off, and 86% had the right sign. So rev-vdW-DF2 missed our pass mark (0.2 eV and 25%, with differences under 50% off and 85% right in sign). RPBE met it. Trends between faces are barely tested. No measured case had a halogen, a precursor or a large ligand, or was on Mo or a silicide.", "In all 26 whole reactions that were checked against tabulated enthalpies (of metal halides, carbonyls and RuO₄), all four methods put the way from the gaseous precursor to the film too far uphill, by a mean 1.6 to 1.9 eV a molecule (47% to 57% of the mean size). Their spread doesn't show this error, and how it's shared among the steps is unknown.", "That check is of clean faces. Among spectators only two values were checked, water's binding among O on Ru and CO's barrier to burning among O on Rh (with 0.44 of a layer, against the measured 0.5), and the mean absolute error was 0.18 eV (20% of the mean size) in rev-vdW-DF2, 0.33 (37%) in r²SCAN+rVV10, 0.18 (21%) in optB88-vdW and 0.27 (30%) in RPBE. These are too few for a pass.", "A lower arrangement may exist. A fragment that is no step's reactant has seldom had such a start.", "Of 161 random states and tops on covered faces, a search twice as long from another seed found one lower by over 0.1 eV for 29 (18%), by 1.12 eV at most, and only a higher one for 25. It found one for 1 of the 2 that had none.", "In 14 random cases with no spin in the narrower cells, VASP's r²SCAN+rVV10 gave the saddles' heights over their two ends within 0.008 eV of this program's on average (1.0% of their mean size), and 0.04 eV at worst."], "outcome": "The top is a saddle that was converged on DFT's forces, with a negative curvature along its mode. DFT relaxations from its two sides gave the structures before and after it. Those could stop at 0.05 eV/Å, so either may be a shelf and no true minimum.", "top_above_the_reactants_eV": {"covered": {"rev-vdW-DF2": 1.5, "r²SCAN+rVV10": 1.52, "optB88-vdW": 1.49, "RPBE": 2.08, "range": "0.59 eV, 36% of their mean size (0.03 eV without RPBE)"}, "clean": {"rev-vdW-DF2": 0.23, "r²SCAN+rVV10": 0.25, "optB88-vdW": 0.29, "RPBE": 0.49}}, "top_above_the_free_molecule_eV": {"covered": {"rev-vdW-DF2": 0.98, "r²SCAN+rVV10": 0.94, "optB88-vdW": 0.71, "RPBE": 3.42, "range": "2.71 eV, 179% of their mean size (0.27 eV without RPBE)", "signs": "agree"}, "clean": {"rev-vdW-DF2": -1.17, "r²SCAN+rVV10": -1.16, "optB88-vdW": -1.22, "RPBE": 0.32}}, "rise_of_the_top_from_the_clean_face_eV": {"rev-vdW-DF2": 2.15, "r²SCAN+rVV10": 2.1, "optB88-vdW": 1.93, "RPBE": 3.1, "range": "1.17 eV, 50% of their mean size (0.22 eV without RPBE)", "signs": "agree"}, "rates": {"about": "By transition-state theory, at kT/h over the highest in free energy of the top and the two sides, with no tunnelling, diffusion or count of equivalent paths. Where two fragments meet, a constant is per site, and is to be multiplied by both coverages. The adsorbate's atoms vibrate harmonically on a rigid slab, with imaginary modes and those under 50 cm⁻¹ raised to that, which understates the entropy of what is loosely bound. They leave out the layer's own vibrations and the entropy of its arrangements. The products apart have no energy here, so no rise to them is counted.", "°C": [200, 300, 400], "forward": {"rev-vdW-DF2_zero_point_change_to_the_top_eV": 0.02, "rev-vdW-DF2_prefactor_over_the_top_at_300_°C_per_s": "1.4e+11", "log10_rate_constant_per_s": {"rev-vdW-DF2": [-5.1, -2.3, -0.3], "r²SCAN+rVV10": [-5.3, -2.5, -0.5], "optB88-vdW": [-5.0, -2.2, -0.2], "RPBE": [-11.2, -7.3, -4.6], "range": [6.2, 5.1, 4.4], "range_without_RPBE": [0.3, 0.3, 0.3]}}, "from_the_gas": {"about": "Of an ideal gas that is trapped at every collision, and then either leaves or takes this step, on 15 sites a nm². It assumes a free way to where the path begins, which may be a ready hole in the layer, so the real chance may be orders of magnitude lower.", "collisions_per_site_and_s_at_10_Pa": [5600.0, 5100.0, 4700.0], "log10_chance_per_collision_if_the_way_in_is_free": {"rev-vdW-DF2": [-17.8, -15.7, -14.2], "r²SCAN+rVV10": [-17.3, -15.3, -13.9], "optB88-vdW": [-14.8, -13.3, -12.2], "RPBE": [-43.8, -37.2, -32.5], "range": [29.0, 23.9, 20.3], "range_without_RPBE": [3.0, 2.4, 2.0]}}}, "in_rev-vdW-DF2": {"apart": {"ScCp2Cl*": "it lies clear of the slab; Sc to a spectator's H"}, "along_the_path": {"before": {"eV_against_the_top_on_the_structures_mesh": -1.03, "parting_Sc1–Cl22_Å": 2.39, "bonded": "it lies clear of the slab"}, "top": {"eV_against_the_top_on_the_structures_mesh": 0.0, "parting_Sc1–Cl22_Å": 3.86, "bonded": "Cl to 1 Al; Sc to a spectator's H; Sc to a spectator's C (×2)"}, "after": {"eV_against_the_top_on_the_structures_mesh": -0.31, "parting_Sc1–Cl22_Å": 4.99, "bonded": "Cl to 1 Al and 1 Sc; Sc to a spectator's H; Sc to a spectator's C (×2)"}}, "at_the_top": {"bonds_to_the_slab_Å": {"Cl22–Al(s)": [2.34]}, "own_bonds_Å": {"Sc1–C2": 2.43, "Sc1–C4": 2.47, "C2–C4": 1.42, "Sc1–C6": 2.48, "C4–C6": 1.42, "Sc1–C8": 2.48, "C6–C8": 1.42, "Sc1–C10": 2.44, "C2–C10": 1.42, "C8–C10": 1.41, "Sc1–C12": 2.45, "Sc1–C14": 2.46, "C12–C14": 1.42, "Sc1–C16": 2.48, "C14–C16": 1.42, "Sc1–C18": 2.47, "C16–C18": 1.42, "Sc1–C20": 2.45, "C12–C20": 1.42, "C18–C20": 1.41}, "bader_charge_e": -0.23, "bader_charges_e": {"Sc1": 1.66, "C2": -0.17, "C4": -0.12, "C6": -0.16, "C8": -0.14, "C10": -0.16, "C12": -0.18, "C14": -0.15, "C16": -0.14, "C18": -0.14, "C20": -0.16, "Cl22": -0.84}, "work_function_eV": {"the_layer_alone": 3.69, "with_it": 3.18}, "wavenumbers_cm-1": "71i 57 67 69 83 92 100 116 131 147 181 200 250 257 266 317 337 402 602 605 608 609 773 781 782 786 790 798 832 833 835 837 882 883 885 888 1007 1011 1014 1016 1055 1058 1060 1066 1127 1130 1248 1255 1352 1359 1365 1369 1427 1428 1432 1433 3082 3125 3128 3132 3140 3151 3152 3154 3165 3166", "to_the_nearest_spectators_Å": ["Sc1–H(l) 2.03", "Sc1–C(l) 2.74", "Sc1–C(l) 2.75", "H11–H(l) 2.16", "H15–H(l) 2.33"], "structure_Å": "Sc1 0.00 0.00 4.51; C2 -0.67 2.15 5.41; H3 -0.04 3.01 5.20; C4 -0.57 1.29 6.54; H5 0.16 1.38 7.34; C6 -1.56 0.29 6.42; H7 -1.74 -0.53 7.13; C8 -2.31 0.55 5.24; H9 -3.16 -0.03 4.89; C10 -1.76 1.69 4.62; H11 -2.11 2.15 3.70; C12 2.03 -1.22 3.92; H13 2.14 -1.65 2.92; C14 1.50 -1.87 5.07; H15 1.11 -2.89 5.11; C16 1.57 -0.97 6.15; H17 1.24 -1.18 7.17; C18 2.16 0.23 5.69; H19 2.35 1.13 6.27; C20 2.44 0.08 4.31; H21 2.85 0.85 3.66; Cl22 1.54 2.64 2.14; Al(s) 1.21 2.07 -0.11; H(l) -1.10 -1.70 4.39; C(l) -1.12 -1.03 2.23; C(l) -1.41 -2.05 3.33; H(l) -3.98 1.64 2.75; H(l) 2.91 -4.20 4.43"}}, "notes": ["ScCp2Cl* is bound differently on the clean face (Cl to 1 Sc), so the two faces' values are of unlike states.", "In RPBE the reactant lies above the free molecule at this structure, so barriers and rates from that state mean little there."], "run_times": ["a search for a fragment's layers with the learned potential PET-MAD (268 atoms): 8,080 s on 16 vCPUs (Intel Xeon).", "anneals by molecular dynamics, and relaxations with a learned potential, and not DFT (203 atoms): 149 s on one shared H100.", "relaxations with a learned potential, and not DFT (203 atoms): 2 s on one shared H100.", "rev-vdW-DF2 relaxation of a slab in our DFT code, 4 runs (203 atoms): 196 to 915 s each on 16 vCPUs (AMD EPYC, Intel Xeon).", "rev-vdW-DF2 single point on a slab in our DFT code, with a search for lower electronic states, 4 runs (203 to 225 atoms): 59 to 529 s each on 16 vCPUs (AMD EPYC, Intel Xeon).", "a search for a fragment's poses with the learned potential PET-MAD (134 atoms): 1,449 s on 16 vCPUs (Intel Xeon).", "a search for a step's saddles with the learned potential PET-MAD, 2 runs (134 to 225 atoms): 1,170 to 4,141 s each on 16 vCPUs (AMD EPYC, Intel Xeon).", "a search for a fragment's poses among spectators with the learned potential PET-MAD (225 atoms): 1,124 s on 16 vCPUs (AMD EPYC).", "rev-vdW-DF2 search for a saddle and its ends in our DFT code, with the learned potential PET-MAD choosing the steps (225 atoms): 2,751 s on 16 vCPUs (AMD EPYC).", "r²SCAN+rVV10 single point on a slab in our DFT code, with a search for lower electronic states, 2 runs (203 to 225 atoms): 193 to 337 s each on 16 vCPUs (AMD EPYC, Intel Xeon).", "optB88-vdW single point on a slab in our DFT code, with a search for lower electronic states, 2 runs (203 to 225 atoms): 57 to 68 s each on 16 vCPUs (AMD EPYC, Intel Xeon).", "RPBE single point on a slab in our DFT code, with a search for lower electronic states, 2 runs (203 to 225 atoms): 42 to 72 s each on 16 vCPUs (AMD EPYC).", "a run of our DFT code that needed more memory, 4 runs (225 atoms): 336 to 4,243 s each on 16 vCPUs (AMD EPYC, Intel Xeon).", "rev-vdW-DF2 force constants of an adsorbate by finite differences in our DFT code, 4 runs (225 atoms): 882 to 1,214 s each on 32 vCPUs (AMD EPYC, Intel Xeon)."]}